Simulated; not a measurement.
{"formula": "CrFe3", "space_group": "Fm-3m", "property": "magnetic ground state among collinear orders", "method": {"name": "r²SCAN", "program": "dft", "known_error": "On metals of V to Ni other than oxides and halides in our tests, it told rightly whether a magnet has a net moment or is an antiferromagnet in 82 of 96, made strong magnets' net moments 14% too large on average, and gave moments to 13 of 22 that have no magnetic order. Its competing phases and elements may have used any of our builds. Put on one zero, their energies agreed within 0.13 meV per atom in nine of ten, but about one magnetic run in fifty ended in another state."}, "notes": ["The moments are spins alone, and a site's is that within a sphere whose radius is about 0.4 of its atom's shortest bond.", "A label such as Fe1 counts that element's sites, in the structure's order.", "The polarisation is averaged over about 0.1 eV.", "Moments that are too large can reverse the polarisation's sign, as they do in iron.", "r²SCAN puts the magnetic metals Cr, Fe and Co too low in energy beside many of their compounds, so one that has been made can seem unstable, most of all where that element is among its competing phases.", "In our tests r²SCAN made most magnetic metals' net moments too large, a few by over half. A weak moment can be several times too large, and even a large one may not be real."], "caution": "Some of these results are doubtful; see the notes after them.", "values": {"magnetic_order": "ferrimagnetic", "kind_of_order_is_decided_in_this_method": true, "net_moment_μB_per_formula_unit": 5.7, "magnetisation_T": 1.39, "site_moments_μB": {"Cr": -2.11, "Fe1": 2.62, "Fe2": 2.81}, "spin_polarisation_at_fermi_level_percent": 28, "list_of_orders": [{"order": "the ground state's order (spins opposed in all of the Cr–Fe2 pairs at 2.49 Å, none of the Fe1–Fe2 pairs at 2.49 Å and all of the Cr–Fe1 pairs at 2.88 Å)", "energy_meV_per_magnetic_atom": 0}, {"order": "spins opposed in half of the Cr–Fe2 pairs at 2.49 Å, 1/4 of the Fe1–Fe2 pairs at 2.49 Å and half of the Cr–Fe1 pairs at 2.88 Å (1.5 μB on Cr)", "energy_meV_per_magnetic_atom": 155}, {"order": "spins opposed in half of the Cr–Fe2 pairs at 2.49 Å, half of the Fe1–Fe2 pairs at 2.49 Å and 1/3 of the Cr–Fe1 pairs at 2.88 Å", "energy_meV_per_magnetic_atom": 186}]}, "structure": {"cell": {"a": 5.759}, "sites": [["Cr", "4a", 0, 0, 0], ["Fe", "4b", 0.5, 0.5, 0.5], ["Fe", "8c", 0.25, 0.25, 0.25]], "relaxed_in": "r²SCAN", "starting_structure": "a calculated one from the Open Quantum Materials Database"}, "ground_state": {"method": "r²SCAN", "program": "dft", "energy_above_hull_meV_per_atom": 140}, "notes_on_the_results": {"notes": ["By their coarse meshes of k-points, the list's energies can be several meV off.", "Another structure of this formula, one from Alexandria in space group Cmmm, lies 20 meV per atom below the crystal.", "Spins are opposed in all of the Cr–Fe2 pairs at 2.49 Å and in none of the Fe1–Fe2 pairs at 2.49 Å.", "This is the lowest state found from 12 collinear starts. The list's distances and energies, per Cr or Fe atom, are from rougher runs with fewer k-points, on the structure relaxed from parallel spins. Some spins of a parallel start turned over by themselves, so there is no relaxed parallel state to compare with. The list leaves out further states, from +241 up."]}}